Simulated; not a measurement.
{"title": "The residual resistivity of Co2Si (space group Pnma) with vacancies on sites of Si, 6.2 for each 100 of all its sites, which is 19% of its Si sites", "composition, at.%": {"Co": 71.1, "Si": 28.9}, "the perfect crystal": "Co2Si (space group Pnma), Pnma (62)", "series": ["The residual resistivity of Co2Si (space group Pnma) with vacancies on sites of Si", "The residual resistivity of Co2Si (space group Pnma) with defects, about 6 for each 100 of all the crystal's sites", "The residual resistivity of silicides with vacancies on sites of Si, about 6 for each 100 of all the crystal's sites"], "method": "The Kubo–Greenwood formula, summed by our own script on the levels and velocities of plane-wave PAW DFT in VASP 6.6.1, in PBEsol, r²SCAN and LDA, all on structures that PBEsol relaxed at 400 eV on 2×2×2 k-points. Each method has one self-consistent run on each cell, on 8 other inequivalent k-points, at 400 eV, with a Gaussian smearing of 0.1 eV and the PBE PAW datasets Si and Co. The moments are collinear and began parallel, but were free to turn over, and no other magnetic order was tried. Each spin's resistivity is fitted alone, and the two are combined in parallel, as if no spin flipped. PBEsol comes first, since r²SCAN tends to overestimate metals' moments. Since weak moments are easily lost, each run's charge first settled without spin, and moments of 0.8 μB on each Co then had 20 steps of plain mixing, before Pulay's. The atoms' relaxation lacked that care, and may have had smaller moments or none. A periodic cell conducts perfectly by itself, so each one's conductivity, as a mean over directions, was summed with an added scattering rate η of 0.1 to 0.5 eV (a Lorentzian's half width), and fitted to 1/(ρ + aη) + cη. The result is the cells' mean ρ, and the extrapolation is our own. The atoms are at rest, so it leaves out phonons, as well as grain boundaries, surfaces, spin–orbit coupling and localisation beyond the cell.", "structures found by": "Three supercells of different shapes each had 128 Co and 64 Si sites. In each, 12 random Si atoms were taken out. Each cell was shaken and relaxed on the learned potential PET-MAD, and PBEsol then relaxed its atoms and its cell. The disorder is frozen in, and wasn't annealed. We didn't calculate whether the crystal would hold so much, or would hold it in this form, so a real film may instead have other defects, clusters or a second phase.", "our tests": "We compared about 680 of our results with about 3 defects for each 100 sites, in PBEsol, with the dilute limit by another method and program, which they needn't match exactly. In hosts with ample carriers, about 530 defects with no spin gave a median of 0.99 times that limit, with four fifths between 0.78 and 1.22 times, and all between 0.3 and 2.5. Another 70 weak scatterers, whose limit is under 5 µΩ·cm, gave 0.8 to 2.3 times, and 34 that were run with spin 0.2 to 1.9. In semimetals and other hosts with few carriers, 46 gave 0.1 to 3.3 times. That leaves out the cases that we call unresolved and ten whose guests lay in another place, and no larger amount was compared. The functionals share these errors, so their spread is no bound on them.", "lab check": "This method narrowly passed its lab check on crystals. r²SCAN (or PBEsol, for three with moments) was off by a factor of 1.32 on average, where our limit for passing is 1.35, against the measured residual resistivities of 21 crystals with 2 to 26% of vacancies or solutes. It gave 0.6 to 1.3 times the measured value, but 3.5 times for one nitride whose perfect crystal is unstable. It put in the right order all ten pairs that differ only in amount, and whose measured values differ by over 20%. None had interstitials or exchanged atoms, and none was of NiAl, TiN, Ru, Mo, Rh or Ir.", "doubts": ["Its moments began parallel, and its electrons' spins never flip. Unaligned moments or spin–orbit coupling could raise the value. r²SCAN tends to overestimate metals' moments.", "Some of these results are doubtful; see the notes after them."], "results": {"PBEsol": {"the residual resistivity, in µΩ·cm": 117, "the same from each cell alone, µΩ·cm": [118, 124, 110], "the same from η of 0.2 to 0.6 eV, µΩ·cm": 125, "the same for each spin alone, along the starting moments and against them, as a mean over the cells with spin, µΩ·cm": [190, 300], "the same for the perfect crystal, which should give zero, µΩ·cm": 43.2, "the perfect crystal's for each spin alone, µΩ·cm": [68.6, 117.4], "states at the Fermi level, per eV and atom": 1.0, "the perfect crystal's states there": 0.84, "mean and largest size of an atom's moment, μB": [0.45, 1.58], "each cell's net moment and the sum of its atoms' moments' sizes, μB": [[78.8, 81.7], [79.1, 81.7], [77.6, 80.3]]}, "r²SCAN": {"the residual resistivity, in µΩ·cm": 106, "the same from each cell alone, µΩ·cm": [109, 103, 107], "the same from η of 0.2 to 0.6 eV, µΩ·cm": 111, "the same for each spin alone, along the starting moments and against them, as a mean over the cells with spin, µΩ·cm": [140, 440], "the same for the perfect crystal, which should give zero, µΩ·cm": 21.9, "the perfect crystal's for each spin alone, µΩ·cm": [43.2, 50.6], "states at the Fermi level, per eV and atom": 0.68, "the perfect crystal's states there": 0.52, "mean and largest size of an atom's moment, μB": [0.79, 1.93], "each cell's net moment and the sum of its atoms' moments' sizes, μB": [[137.3, 141.6], [138.5, 142.7], [136.4, 140.7]]}, "LDA": {"the residual resistivity, in µΩ·cm": 119, "the same from each cell alone, µΩ·cm": [116, 126, 114], "the same from η of 0.2 to 0.6 eV, µΩ·cm": 124, "the same for each spin alone, along the starting moments and against them, as a mean over the cells with spin, µΩ·cm": [210, 280], "the same for the perfect crystal, which should give zero, µΩ·cm": 52.5, "the perfect crystal's for each spin alone, µΩ·cm": [87.0, 132.3], "states at the Fermi level, per eV and atom": 1.2, "the perfect crystal's states there": 0.99, "mean and largest size of an atom's moment, μB": [0.32, 1.45], "each cell's net moment and the sum of its atoms' moments' sizes, μB": [[57.7, 59.6], [57.7, 59.4], [53.1, 54.7]]}}, "the methods' range, as % of their mean": 11, "the resistivity over the number of defects for each 100 of all the sites, µΩ·cm": {"PBEsol": 19, "r²SCAN": 17, "LDA": 19}, "the relaxed cells, in PBEsol": {"density, g/cm³": 7.86, "the perfect crystal's density, g/cm³": 7.9, "swelling over the perfect crystal with as many sites, % by volume (unsure by 0.5 points or more)": -3.1, "the largest principal strain of any cell against the perfect crystal, at equal volumes, % (unsure by up to 2 points)": 2.0, "rms move of the atoms from their sites, Å": 0.17, "shortest and typical distance from an atom of the first element to the nearest of the second, Å": {"Si–Si": [2.83, 3.01], "Si–Co": [2.2, 2.25], "Co–Co": [2.24, 2.41]}}, "the first cell": {"vectors, Å": [[-9.622, -3.677, -6.823], [-9.545, 3.646, 6.735], [-0.015, 10.97, -6.772]], "atoms, Å": [["Si", -11.06, 11.87, -2.78], ["Si", -12.94, 2.68, 2.67], ["Si", -10.52, 2.71, 0.62], ["Si", -3.37, 2.74, -4.09], ["Si", -3.75, 0.92, -0.69], ["Si", -10.54, 6.37, 0.62], ["Si", -10.95, 8.16, -2.81], ["Si", -13.42, 8.22, -0.73], ["Si", -10.66, 10.08, -6.15], ["Si", -6.23, 0.88, -2.7], ["Si", -8.33, 2.75, -4.07], ["Si", -8.59, 0.94, -0.76], ["Si", -5.75, 2.73, -6.07], ["Si", -8.16, 2.73, 2.68], ["Si", -8.49, 11.84, -0.74], ["Si", -6.17, 4.59, -2.68], ["Si", -8.59, 4.58, -0.8], ["Si", -5.9, 6.42, -6.07], ["Si", -15.62, 0.88, -2.78], ["Si", -8.26, 6.4, 2.68], ["Si", -18.2, 0.89, -0.83], ["Si", -5.79, 6.34, 0.69], ["Si", -6.26, 8.24, -2.77], ["Si", -8.1, 9.99, -4.02], ["Si", -8.63, 8.22, -0.8], ["Si", -5.75, 10.05, -6.08], ["Si", -15.78, 4.53, -2.8], ["Si", -8.61, 0.92, -7.55], ["Si", -15.49, 6.42, -6.14], ["Si", -15.83, 8.26, -2.84], ["Si", -8.12, 6.37, -10.82], ["Si", -8.63, 4.59, -7.5], ["Si", -15.33, 10.04, -6.1], ["Si", -11.05, 8.22, -9.54], ["Si", -13.02, -0.96, -4.05], ["Si", -13.38, 8.2, -7.52], ["Si", -10.55, -0.94, -6.15], ["Si", -1.42, 4.6, -2.71], ["Si", -3.35, 6.41, -4.06], ["Si", -10.57, 10.06, 0.66], ["Si", -13.36, 0.9, -0.8], ["Si", -10.79, 2.69, -6.16], ["Si", -11.0, 4.55, -9.48], ["Si", -3.41, 10.08, -4.13], ["Si", -13.33, 4.52, -7.47], ["Si", -1.02, 10.07, -6.11], ["Si", -10.93, 4.56, -2.87], ["Si", -12.97, 6.37, -4.15], ["Si", -13.43, 4.55, -0.76], ["Si", -8.2, -0.93, -4.1], ["Si", -8.5, 8.15, -7.47], ["Si", -15.33, 2.71, 0.68], ["Co", -12.79, 2.72, 0.38], ["Co", -11.32, 11.88, -0.54], ["Co", -10.46, 2.81, 2.93], ["Co", -13.58, 11.79, -2.82], ["Co", -14.17, 0.93, 1.49], ["Co", -9.72, 13.62, -1.53], ["Co", -11.83, 11.82, -4.95], ["Co", -12.07, 2.82, 4.82], ["Co", -12.81, 6.38, 0.38], ["Co", -1.45, 0.94, -0.62], ["Co", -10.53, 6.28, 2.93], ["Co", -3.99, 0.9, -2.94], ["Co", -14.22, 4.52, 1.48], ["Co", -9.77, -0.83, -8.38], ["Co", -11.8, 4.52, 1.86], ["Co", -2.55, 2.67, -1.91], ["Co", -12.92, 10.07, -6.26], ["Co", -11.15, 8.21, -0.52], ["Co", -10.36, 10.04, -3.89], ["Co", -13.52, 8.31, -3.05], ["Co", -14.23, 8.2, -5.35], ["Co", -9.76, 10.05, -1.53], ["Co", -11.87, 8.33, -4.93], ["Co", -12.18, 10.0, -2.01], ["Co", -7.99, 2.72, -6.36], ["Co", -6.28, 1.05, -0.41], ["Co", -5.61, 2.73, -3.8], ["Co", -8.93, 0.89, -2.97], ["Co", -9.49, 0.92, -5.38], ["Co", -4.94, 2.84, -1.37], ["Co", -7.09, 0.92, -4.85], ["Co", -7.36, 2.75, -1.96], ["Co", -7.89, 2.77, 0.43], ["Co", -15.83, 8.27, -7.52], ["Co", -5.75, 2.56, 2.88], ["Co", -8.76, 11.85, -2.99], ["Co", -9.41, 0.92, 1.43], ["Co", -14.53, -0.85, -1.64], ["Co", -7.03, 11.85, -4.92], ["Co", -7.31, 2.78, 4.81], ["Co", -8.27, 6.31, -6.04], ["Co", -6.31, 4.41, -0.37], ["Co", -5.62, 6.4, -3.84], ["Co", -8.64, 4.85, -3.11], ["Co", -9.51, 4.35, -5.27], ["Co", -4.91, 6.36, -1.44], ["Co", -7.05, 4.54, -4.87], ["Co", -7.3, 6.39, -1.87], ["Co", -8.04, 6.39, 0.4], ["Co", -15.95, 0.89, -0.5], ["Co", -14.95, 2.69, -3.96], ["Co", -9.04, 4.56, 3.81], ["Co", -9.42, 4.54, 1.43], ["Co", -14.53, 2.71, -1.56], ["Co", -7.04, 4.6, 1.97], ["Co", -16.91, 2.67, -2.07], ["Co", -8.02, 10.07, -6.35], ["Co", -6.37, 8.21, -0.46], ["Co", -5.69, 10.22, -3.73], ["Co", -8.66, 7.94, -3.16], ["Co", -9.45, 8.29, -5.37], ["Co", -14.54, 6.32, -8.25], ["Co", -7.01, 8.23, -5.03], ["Co", -7.34, 10.04, -1.82], ["Co", -8.14, 9.99, 0.62], ["Co", -15.9, 4.55, -0.51], ["Co", -15.24, 6.39, -3.92], ["Co", -18.27, 4.72, -3.1], ["Co", -9.44, 8.15, 1.47], ["Co", -14.5, 6.38, -1.6], ["Co", -16.65, 4.5, -4.94], ["Co", -16.91, 6.39, -1.97], ["Co", -17.6, 10.04, -6.41], ["Co", -6.36, 4.55, -7.24], ["Co", -15.13, 10.23, -3.79], ["Co", -8.71, 4.41, -9.85], ["Co", -9.4, 11.92, 1.4], ["Co", -4.99, 6.38, -8.24], ["Co", -16.63, 8.21, -5.05], ["Co", -7.36, 6.4, -8.62], ["Co", -3.22, 2.81, 0.4], ["Co", -11.07, 8.05, -7.2], ["Co", -10.53, -0.79, -3.81], ["Co", -13.71, 8.19, -9.74], ["Co", -4.64, 0.95, 1.46], ["Co", -9.75, 9.98, -8.27], ["Co", -11.88, 8.22, -11.78], ["Co", -12.14, -0.99, -1.85], ["Co", -3.31, 6.53, -6.41], ["Co", -11.38, 0.85, -7.31], ["Co", -0.71, 6.41, -3.85], ["Co", -3.86, 4.59, -2.78], ["Co", -4.64, 4.59, -5.25], ["Co", -9.77, 2.74, -8.27], ["Co", -2.26, 4.61, -4.89], ["Co", -2.54, 6.48, -1.79], ["Co", -13.09, 2.51, -6.22], ["Co", -11.06, 0.93, -0.72], ["Co", -10.67, 2.43, -3.81], ["Co", -13.3, 1.11, -3.1], ["Co", -4.71, 4.26, 1.46], ["Co", -9.73, 2.83, -1.62], ["Co", -11.89, 0.84, -4.96], ["Co", -12.13, 2.78, -1.99], ["Co", -3.3, 9.92, -6.42], ["Co", -11.04, 4.75, -7.17], ["Co", -10.43, 6.39, -10.66], ["Co", -3.98, 8.25, -2.93], ["Co", -4.62, 8.23, -5.29], ["Co", -9.75, 6.38, -8.33], ["Co", -2.23, 8.24, -4.87], ["Co", -12.16, 6.39, -8.74], ["Co", -12.62, 6.39, -6.33], ["Co", -11.15, 4.57, -0.53], ["Co", -10.4, 6.36, -4.28], ["Co", -13.49, 4.44, -3.06], ["Co", -14.26, 4.6, -5.37], ["Co", -9.77, 6.4, -1.63], ["Co", -11.94, 4.37, -4.95], ["Co", -12.13, 6.36, -2.03], ["Co", -8.04, -0.92, -6.39], ["Co", -6.19, 8.26, -7.46], ["Co", -5.7, -1.07, -3.75], ["Co", -8.78, 8.21, -9.73], ["Co", -9.45, -2.73, -5.32], ["Co", -4.92, 10.04, -8.29], ["Co", -7.05, 8.21, -11.66], ["Co", -7.34, -0.91, -1.9]]}, "notes_on_the_results": {"doubts": ["In PBEsol, r²SCAN and LDA the value may be too high, since it would fall by over 15% if each spin's were taken less the perfect crystal's, which should be zero.", "The perfect crystal should give zero, but gives 43 µΩ·cm in PBEsol, 22 µΩ·cm in r²SCAN and 52 µΩ·cm in LDA, as the fit can take low transitions between a crystal's own bands for scattering. So the method may not resolve this value, which could be much too high.", "The perfect crystal has few or slow carriers, which so few k-points sample poorly, so with few or weak defects the value may be off severalfold.", "Any ferromagnetism of this crystal is weak, depends on the functional, and may not be the real crystal's.", "A relaxation stopped early, with forces of up to 0.22 eV/Å and pressures of up to 0.4 GPa."]}, "run_times": ["relaxations with the learned potential PET-MAD, and not DFT, 4 runs (180 to 192 atoms): 26 to 55 s each on 4 vCPUs (AMD EPYC, Intel Xeon).", "PBEsol test for moments, in VASP, 4 runs (180 to 192 atoms): 1,569 to 2,963 s each on 32 vCPUs (AMD EPYC).", "PBEsol relaxation, in VASP, 10 runs (180 to 192 atoms): 2,010 to 34,907 s each on 32 vCPUs (AMD EPYC, Intel Xeon).", "r²SCAN single point with optical matrix elements, in VASP, 6 runs (180 to 192 atoms): 5,843 to 15,548 s each on 32 vCPUs (AMD EPYC, Intel Xeon).", "PBEsol single point with optical matrix elements, in VASP, 6 runs (180 to 192 atoms): 4,990 to 9,119 s each on 32 vCPUs (AMD EPYC, Intel Xeon).", "LDA single point with optical matrix elements, in VASP, 6 runs (180 to 192 atoms): 4,820 to 13,632 s each on 32 vCPUs (AMD EPYC, Intel Xeon)."]}